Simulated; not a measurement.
{"property": "core-level binding energies and their shifts (XPS)", "surface": "hydroxylated monoclinic HfO₂(-111), with 2.3 terminal OH and 2.3 bridging OH per nm²", "species": "What this step leaves on the surface.", "step": "Co-reactant's ligand exchange, on hydroxylated monoclinic HfO₂(-111), with 2.3 terminal OH and 2.3 bridging OH per nm²: first HfCp(NMe₂)₃ binds at O–H and loses NMe₂ as HNMe₂; then the grafted group loses NMe₂ as HNMe₂ to another O–H; and in this step H₂O replaces the grafted group's NMe₂ with OH, releasing HNMe₂", "equation": "(O)₂Hf(C₅H₅)(NMe₂)* + H₂O → (O)₂Hf(C₅H₅)(OH)* + HNMe₂", "notation": "A star marks what is bound to the surface. The atoms before a grafted atom count the surface's hydrogens that its ligands have taken, and it may be bonded to more. Cp is cyclopentadienyl and NMe₂ is dimethylamido.", "molecules": ["HfCp(NMe₂)₃, (cyclopentadienyl)tris(dimethylamido)hafnium", "H₂O, water", "HNMe₂, dimethylamine"], "structure_from": "r²SCAN+rVV10 in our DFT code relaxed it, after a search with a learned potential. In that functional the step's energy is -0.72 eV, where a negative one is downhill. That doesn't show that the step occurs, and the product may have lower forms.", "series": ["Core levels after a step on hydroxylated monoclinic HfO₂(-111), with 2.3 terminal OH and 2.3 bridging OH per nm²: first a precursor of Hf binds at O–H and loses NMe₂ as HNMe₂; then the grafted group loses NMe₂ as HNMe₂ to another O–H; and in this step H₂O replaces the grafted group's NMe₂ with OH, releasing HNMe₂, changing the rest of the precursor", "Core levels after a step on hydroxylated monoclinic HfO₂(-111), with 2.3 terminal OH and 2.3 bridging OH per nm²: H₂O replaces one NMe₂ of grafted HfCp(NMe₂)₃, changing the number of ligands lost to the surface before"], "slab": "The slab was cut from the bulk crystal, with 3 trilayers, of which the lowest is held. Water was split on it, at places that were sought with the learned potential PET-MAD and ranked in r²SCAN+rVV10. Its back has the same ending, which is held too. Here its cell has 79 O, 37 Hf, 16 H and 5 C in all, on 1.31 nm², which makes 0.76 of the added species per nm². A terminal OH can lean over to bridge two Hf at almost no change of energy, so an adsorbate can move it. On the like face of ZrO₂ every OH is bridging.", "definition": "A binding energy is the energy that takes one electron out of that atom's core shell, with the other electrons relaxed and the nuclei held, as in the main line of an X-ray photoelectron spectrum (XPS). It counts from the clean face's vacuum level, with the substrate's own lines held where they are on the clean face, as spectra are aligned in practice. A measured spectrum counts from the sample's Fermi level, and so lies several eV lower, so it's the distances between the lines here, the substrate's included, that compare with one. A shift is this line less the other, so that a positive one is a higher binding energy. Its initial-state part is the change in the depth of the shell's Kohn–Sham level without a hole, and its final-state part is the rest, which is negative where the hole is better screened. Satellites, multiplets and vibrations are left out.", "method": "Plane-wave PAW DFT in VASP 6.6.1, in r²SCAN, HSE06 and PBEsol, all on that one structure, with a cutoff of 450 eV, real-space projectors, Gaussian smearing of 0.05 eV, the Γ point, and the Coulomb kernel cut off across the vacuum. The PAW files are O, Hf_sv_GW, H and C. Each energy is the difference of two self-consistent total energies, with and without the hole (ΔSCF). The hole is spherical and has no spin, and the rest of the core is frozen. The runs have no spin. The electron leaves the slab. Our own classical correction turns the thin slab, with a hole in every cell, into a thick solid with one hole. It treats the hole as a charge in a layered dielectric (after Komsa and Pasquarello, Phys. Rev. Lett. 110, 095505, 2013), whose permittivity is the slab's own answer to a field in r²SCAN. With a hole the bands' fillings are held, with few or no empty bands, so VASP's warnings of too few bands and of their order are expected. The energy is minimised until a step gains under 3 meV, or for at most 16 steps (twice, if those still gain over 30), in PBEsol from the ground state's orbitals, and then in each other functional from the last one's. That aims at the state which grows out of the ground state, though where the hole pulls an empty level down, electrons can drift into it. Charges are Bader's, from critic2, and count the hole's own. They're only a rough guide to a shift, since a hole makes its atom's basin swell, and the border between two atoms of one element moves easily. So a species' gain of Bader electrons overstates what the hole draws from the slab, most of all where its atom is bonded to the surface. A bond here is a distance within about 0.4 Å of the sum of two covalent radii.", "scale": "The calculation gives only differences, so each functional is made to match one measured line of each element, which no shift depends on: Hf 4f7/2 at 14.2 eV from the Fermi level in hafnium (as given by the X-Ray Data Booklet), with HSE06 made to match r²SCAN on HfCl4 gas instead; O 1s at 539.9 eV in H2O gas (as given by Ozaki et al., 2016); C 1s at 290.84 eV in CH4 gas (as given by Wang and Chong, 2025). ", "known_errors": "Our lab check was on OH, water and small molecules on oxides, half of them on TiO₂. r²SCAN missed 14 measured shifts between two lines of one element in one sample by 0.30 eV on average, or 11% of their mean size (HSE06 by 0.31 eV and PBEsol by 0.29 eV), and by 1.1 at most, and had the right sign in 14 of the 14 of 0.2 eV or more. It missed 4 distances between lines of unlike elements by 0.34 eV on average, or 0.16% (HSE06 by 0.26 eV and PBEsol by 0.53 eV), and by 0.5 at most. That met our own marks. It had no case like this one, with such a species on this sort of substrate, so these values' errors may be larger. A transition metal's own line in a compound is less sure: r²SCAN missed 6 measured shifts of Ti, Cr, Fe and Co between gases by 0.45 eV on average, or 18% (HSE06 by 0.30 eV). The scale of Hf is set in a metallic crystal, and carries over to other materials less well. On such scales r²SCAN's binding energies of gases were off from measurements by -0.1 to +0.1 eV for Sn, -1.2 to -0.3 eV for Ti, -1.1 to -0.3 eV for Cr, +0.3 to +0.4 eV for Fe and +0.2 to +0.9 eV for Co (at most 0.3%), and no other element was tested. A distance between such a line and another element's has that error too, and shifts between like compounds should be surer. On the molecules by which we chose the PAW files, r²SCAN's shifts differed on average from those of all-electron PySCF, whose whole core relaxes, by 0.04 eV for Hf (2%; 3 molecules; 0.25 eV in the final-state part alone), 0.03 eV for O (2%; 8 molecules; 0.05 eV in the final-state part alone) and 0.05 eV for C (1%; 10 molecules; 0.03 eV in the final-state part alone). In tests on a few insulators and semiconductors, a line moved by 0.03 eV on average and 0.16 at most with the holes twice as far apart, at the same coverage (21 holes, in PBEsol); by 0.03 eV on average and 0.10 at most with a thicker slab (9 holes, in PBEsol); by 0.01 eV on average and 0.08 at most with a finer k-mesh (15 holes, in PBEsol); by 0.03 eV on average and 0.13 at most with a cutoff of 600 eV and exact projectors (9 holes, in r²SCAN). Between our thin slabs of one compound, the distance of the substrate's own lines from each other varies by up to about 0.4 eV (0.7 in SrTiO₃). No shift of a surface species from a free molecule was checked against measurements, and such a one also has the error of the face's vacuum level. The lines are for this coverage, and include the field of the species in the other cells. In three PBEsol tests outside metals, a quarter of the coverage moved a line by 0.14 to 0.37 eV, or 14 to 27% of the species' change to the vacuum level. A line also depends on its structure: bonds 0.02 Å shorter moved one molecule's Hf 4f by 0.22 eV.", "substrate": {"about": "Its own lines are of a hole on one atom near the clean slab's middle, which is only 5 Å under its outermost atoms, moved by their initial-state shifts to the mean of that element's atoms there.", "binding_energy_eV": {"Hf 4f7/2": {"r²SCAN": 21.33, "HSE06": 21.31, "PBEsol": 20.97}, "O 1s": {"r²SCAN": 535.2, "HSE06": 535.2, "PBEsol": 535.35}}, "standard_deviation_of_those_atoms'_levels_in_r²SCAN_eV": {"Hf": 0.05, "O": 0.21}, "electronic_permittivity_in_the_slab's_middle_in_r²SCAN": 4.5, "change_of_the_vacuum_level_from_the_clean_face's_in_r²SCAN_eV": -0.24}, "lines": [{"line": "Hf 4f7/2", "atom": "Hf1", "which_is": "Hf in C5H6HfO, bonded to O and 5 C, and to 3 O of the surface", "atoms_like_it_with_itself": 1, "bond_lengths_ang": {"O": [2.14], "C": [2.49, 2.5, 2.51, 2.54, 2.54], "surface O": [1.93, 2.07, 2.22]}, "height_over_the_clean_face's_outermost_heavy_atom_ang": 0.5, "binding_energy_eV": {"r²SCAN": 21.16, "HSE06": 21.1, "PBEsol": 20.85}, "shifts": [{"from": "the substrate's own line", "eV": {"r²SCAN": -0.16, "HSE06": -0.2, "PBEsol": -0.13}, "initial-state_part_in_r²SCAN_eV": -0.22, "final-state_part_in_r²SCAN_eV": 0.06}, {"from": "free HfCp(NMe2)3's Hf bonded to 3 N and 5 C", "eV": {"r²SCAN": 0.72, "HSE06": 0.72, "PBEsol": 0.68}, "initial-state_part_in_r²SCAN_eV": 1.43, "final-state_part_in_r²SCAN_eV": -0.71}], "in_r²SCAN": {"bader_charge_without_and_with_the_hole_e": [2.46, 2.51], "species'_gain_of_bader_electrons_with_the_hole": 0.51, "correction_for_the_hole's_images_already_included_eV": 2.67}}, {"line": "O 1s", "atom": "O2", "which_is": "O in C5H6HfO, bonded to H and Hf, and to Hf of the surface", "atoms_like_it_with_itself": 1, "bond_lengths_ang": {"H": [0.96], "Hf": [2.14], "surface Hf": [2.16]}, "height_over_the_clean_face's_outermost_heavy_atom_ang": 0.3, "binding_energy_eV": {"r²SCAN": 536.55, "HSE06": 536.54, "PBEsol": 536.56}, "shifts": [{"from": "the substrate's own line", "eV": {"r²SCAN": 1.34, "HSE06": 1.34, "PBEsol": 1.22}, "initial-state_part_in_r²SCAN_eV": 0.29, "final-state_part_in_r²SCAN_eV": 1.05}, {"from": "free H2O's O bonded to 2 H", "eV": {"r²SCAN": -3.35, "HSE06": -3.36, "PBEsol": -3.34}, "initial-state_part_in_r²SCAN_eV": -0.08, "final-state_part_in_r²SCAN_eV": -3.27}], "in_r²SCAN": {"bader_charge_without_and_with_the_hole_e": [-1.31, -0.82], "species'_gain_of_bader_electrons_with_the_hole": 0.25, "correction_for_the_hole's_images_already_included_eV": 2.58}}, {"line": "C 1s", "atom": "C3", "which_is": "C in C5H6HfO, bonded to H, 2 C and Hf", "atoms_like_it_with_itself": 5, "bond_lengths_ang": {"H": [1.08], "C": [1.41, 1.42], "Hf": [2.54]}, "height_over_the_clean_face's_outermost_heavy_atom_ang": 2.5, "binding_energy_eV": {"r²SCAN": 289.74, "HSE06": 289.85, "PBEsol": 289.77}, "shifts": [{"from": "free HfCp(NMe2)3's C bonded to H, 2 C and Hf", "eV": {"r²SCAN": -0.19, "HSE06": -0.18, "PBEsol": -0.21}, "initial-state_part_in_r²SCAN_eV": 0.55, "final-state_part_in_r²SCAN_eV": -0.74}], "in_r²SCAN": {"bader_charge_without_and_with_the_hole_e": [-0.17, -1.26], "species'_gain_of_bader_electrons_with_the_hole": 0.2, "range_of_the_like_atoms'_initial-state_shifts_from_this_one_eV": [-0.01, 0.04], "correction_for_the_hole's_images_already_included_eV": 2.91}}, {"line": "Hf 4f7/2", "atom": "Hf4", "which_is": "surface Hf bonded to 6 O, and to O of the species", "atoms_like_it_with_itself": 1, "bond_lengths_ang": {"O": [2.08, 2.08, 2.11, 2.13, 2.25, 2.35], "species O": [2.16]}, "height_over_the_clean_face's_outermost_heavy_atom_ang": -1.8, "binding_energy_eV": {"r²SCAN": 21.42, "HSE06": 21.42, "PBEsol": 21.05}, "shifts": [{"from": "the substrate's own line", "eV": {"r²SCAN": 0.1, "HSE06": 0.11, "PBEsol": 0.08}, "initial-state_part_in_r²SCAN_eV": 0.03, "final-state_part_in_r²SCAN_eV": 0.07}], "in_r²SCAN": {"bader_charge_without_and_with_the_hole_e": [2.67, 2.81], "correction_for_the_hole's_images_already_included_eV": 2.37}}, {"line": "O 1s", "atom": "O5", "which_is": "surface O bonded to 3 Hf, and to Hf of the species", "atoms_like_it_with_itself": 1, "bond_lengths_ang": {"Hf": [2.09, 2.35, 2.44], "species Hf": [2.22]}, "height_over_the_clean_face's_outermost_heavy_atom_ang": -1.0, "binding_energy_eV": {"r²SCAN": 535.4, "HSE06": 535.4, "PBEsol": 535.52}, "shifts": [{"from": "the substrate's own line", "eV": {"r²SCAN": 0.19, "HSE06": 0.21, "PBEsol": 0.17}, "initial-state_part_in_r²SCAN_eV": 0.22, "final-state_part_in_r²SCAN_eV": -0.03}], "in_r²SCAN": {"bader_charge_without_and_with_the_hole_e": [-1.35, -0.82], "correction_for_the_hole's_images_already_included_eV": 2.44}}, {"line": "O 1s", "atom": "O6", "which_is": "surface O bonded to 2 Hf, and to Hf of the species", "atoms_like_it_with_itself": 1, "bond_lengths_ang": {"Hf": [2.1, 2.11], "species Hf": [2.07]}, "height_over_the_clean_face's_outermost_heavy_atom_ang": -0.7, "binding_energy_eV": {"r²SCAN": 535.11, "HSE06": 535.1, "PBEsol": 535.26}, "shifts": [{"from": "the substrate's own line", "eV": {"r²SCAN": -0.1, "HSE06": -0.09, "PBEsol": -0.09}, "initial-state_part_in_r²SCAN_eV": -0.18, "final-state_part_in_r²SCAN_eV": 0.08}], "in_r²SCAN": {"bader_charge_without_and_with_the_hole_e": [-1.3, -0.79], "correction_for_the_hole's_images_already_included_eV": 2.47}}, {"line": "O 1s", "atom": "O7", "which_is": "surface O bonded to Hf, and to Hf of the species", "atoms_like_it_with_itself": 1, "bond_lengths_ang": {"Hf": [2.01], "species Hf": [1.93]}, "height_over_the_clean_face's_outermost_heavy_atom_ang": 0.0, "binding_energy_eV": {"r²SCAN": 534.45, "HSE06": 534.4, "PBEsol": 534.62}, "shifts": [{"from": "the substrate's own line", "eV": {"r²SCAN": -0.75, "HSE06": -0.8, "PBEsol": -0.73}, "initial-state_part_in_r²SCAN_eV": -0.77, "final-state_part_in_r²SCAN_eV": 0.02}], "in_r²SCAN": {"bader_charge_without_and_with_the_hole_e": [-1.22, -0.74], "correction_for_the_hole's_images_already_included_eV": 2.55}}], "agreement_of_the_functionals": {"shifts_whose_sign_they_agree_on": 7, "shifts_whose_sign_they_disagree_on": 0, "other_shifts_within_0.1_eV_of_zero_in_one_or_more": 2, "their_mean_span": "0.05 eV, or 6% of the shifts' mean size"}, "clean_face's_top_atoms'_binding_energies_in_r²SCAN_eV": ["O bonded to H and Hf, 0.0 Å deep: 535.96", "Hf bonded to 7 O, 1.9 Å deep: 21.28", "Hf bonded to 7 O, 2.2 Å deep: 21.59", "O bonded to H and 2 Hf, 0.6 Å deep: 536.22", "O bonded to 3 Hf, 1.3 Å deep: 534.75", "O bonded to 3 Hf, 1.2 Å deep: 535.15", "Hf bonded to 6 O, 1.9 Å deep: 21.52", "O bonded to 4 Hf, 2.8 Å deep: 535.51", "O bonded to 3 Hf, 2.0 Å deep: 534.75", "O bonded to 3 Hf, 1.7 Å deep: 535.11", "O bonded to 3 Hf, 3.2 Å deep: 535.19"], "structure": {"about": "In Å, with z along the outward normal. The atoms with lines are numbered, and the rest of the species and the slab's nearest atoms follow.", "cell_ang": [[11.87, 0.0, 0.0], [-4.945, 11.033, 0.0], [0.0, 0.0, 24.0]], "atoms": ["Hf1 0.00 0.00 0.00", "O2 2.12 0.30 -0.15", "C3 0.48 -1.45 2.03", "Hf4 2.41 0.18 -2.29", "O5 0.90 -1.42 -1.45", "O6 -1.64 -0.43 -1.18", "O7 -0.20 1.86 -0.48", "C -1.61 -0.56 1.84", "C -0.85 -1.74 1.65", "C 0.54 -0.10 2.44", "C -0.76 0.45 2.33", "H -2.66 -0.46 1.62", "H -1.21 -2.68 1.25", "H 1.32 -2.13 1.97", "H 1.43 0.42 2.77", "H -1.04 1.47 2.56", "H 2.42 1.17 0.14", "Hf -0.11 2.53 -2.37", "O 2.43 -0.10 -4.35", "O 4.41 0.70 -2.25", "Hf -0.70 -1.43 -2.79", "Hf -3.32 0.36 -2.15", "O 3.40 -1.68 -2.38", "O 2.01 2.24 -1.98", "O 0.33 0.56 -3.09", "Hf 2.23 -3.34 -2.16", "O -2.42 -0.55 -3.67", "O 0.46 -3.21 -3.30", "O -2.11 1.98 -2.47", "O -1.88 -3.01 -2.26", "O -4.33 -1.52 -1.80", "H 6.66 5.60 0.04", "O -1.20 4.36 -2.16", "O 5.85 5.67 -0.48", "O 4.56 3.31 -1.13", "Hf 5.47 -1.15 -2.41", "Hf 0.68 0.71 -5.20"]}, "run_times": ["the ground state of a slab in VASP, in PBEsol and then r²SCAN and then HSE06, with its answer to a field (137 atoms): 5,751 s on 16 vCPUs (Intel Xeon).", "a core hole of a slab in VASP, in PBEsol and then r²SCAN and then HSE06, 7 runs (137 atoms): 1,578 to 3,775 s each on 16 vCPUs (AMD EPYC, Intel Xeon)."]}